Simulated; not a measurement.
{"material": "amorphous Ge₅₀Te₅₀", "family": "selector and phase-change alloys", "design": {"base": "Ge", "second": "Te", "second_percent": 50, "third": null, "third_percent": 0, "fourth": null, "fourth_percent": 0}, "nominal_atomic_percent": {"Ge": 50.0, "Te": 50.0}, "method": "One cell of this glass, which learned potentials quenched from the melt and DFT then relaxed. One cell's values scatter about the glass's. The melts were cooled under a load, which was chosen to bring six trial glasses near their measured densities. So fast a quench leaves more disorder than a real glass has, and the composition may really crystallise or unmix. VASP then calculated the cells in r²SCAN+rVV10 at one k-point, without spin. A cell counts as relaxed if no force is over 0.15 eV/Å. A learned potential proposes how the ions follow a strain or a field, and directions in which it slides are pinned. That can leave one cell's modulus a fifth too high. The moduli are Voigt's averages, an upper bound. Neighbours are counted within 0.4 Å of the sum of their covalent radii but not across four-membered rings, and their means are over the atoms. The mean bond length averages each kind of bond's median. The formation energy is from the elements' crystals and molecules, whose runs had their own cutoff and k-meshes, with no correction. The electrons' responses are plain r²SCAN's. The spectrum is of independent electrons on a finer mesh, with the empty bands raised by HSE06's shift. Tauc's line is fitted where α is 100,000 to 400,000 per cm. The index is at 1550 nm, from that spectrum alone. The index leaves out the defects' absorption, below the Tauc gap or under 0.25 eV in r²SCAN. A nearly gapless cell's index can be a fifth from the others'.", "check_against_measurements": {"summary": "Against measurements on chalcogenide films and glasses, this method's mean error, and its root-mean-square error in a change, were: density 3% low and 4% (32 cases, and 1 with no value); Young's modulus 14% low and 20% (32 cases); index 7% high and 11% (18 cases); dielectric constant κ 4% high and 24% (8 cases, and 2 with no value); Tauc gap 22% low and 29% (27 cases). Over amorphous materials of all sorts, they were 1% high and 2% for 50 bond lengths, and 1% high and 13% for 53 coordination numbers. Between like materials the Tauc gap did no better than predicting no change. There were too few cases to judge dielectric constant κ. No formation energy or thermal conductivity was compared.", "properties": {"density": {"bar": "met", "least_change_taken_as_resolved": "10%"}, "Young's modulus": {"bar": "missed, with an error in a change of 20%, against a bar of 13% and 44% for predicting no change", "least_change_taken_as_resolved": "22%"}, "refractive index": {"bar": "missed, with an error in a change of 11%, against a bar of 3.5% and 22% for predicting no change", "least_change_taken_as_resolved": "13%"}, "mean bond length": {"bar": "missed, with an error in a change of 2.7% among films, against a bar of 2% and 22% for predicting no change", "least_change_taken_as_resolved": "4%"}, "mean coordination number": {"bar": "missed, with an error in a change of 13% (15% among films), against a bar of 10% and 69% for predicting no change", "least_change_taken_as_resolved": "17%"}}, "failed": {"Tauc gap, between like materials": "an error in a change of 29%, against a bar of 9% and 24% for predicting no change"}}, "atoms_in_the_cell": {"Ge": 50, "Te": 50}, "density_g_per_cm3": 5.519, "youngs_modulus_gpa": 32.308, "mean_coordination": 3.08, "mean_bond_length_angstrom": 2.692, "formation_energy_ev_per_atom": 0.065, "bulk_modulus_gpa": 23.549, "shear_modulus_gpa": 12.706, "failures": [], "structure_from_the_learned_potential": {"cubic_cell_side_angstrom": 14.414, "positions_angstrom": {"Ge": [[3.592, 6.899, 13.382], [1.636, 4.534, 0.35], [5.715, 5.317, 8.63], [10.095, 13.683, 5.462], [12.014, 10.259, 1.945], [9.152, 1.341, 4.272], [5.809, 11.799, 1.394], [9.27, 9.701, 11.483], [6.237, 3.741, 14.187], [3.049, 8.328, 7.559], [1.338, 10.025, 11.897], [10.797, 6.558, 1.648], [13.862, 1.969, 0.921], [0.977, 4.974, 6.273], [2.772, 12.517, 6.948], [8.22, 0.723, 8.844], [6.12, 12.448, 4.329], [14.38, 1.163, 11.108], [3.305, 7.348, 1.452], [11.637, 9.599, 10.553], [3.553, 12.823, 9.351], [7.326, 8.452, 10.237], [9.44, 4.123, 6.805], [3.135, 10.316, 4.056], [4.015, 7.001, 9.418], [11.875, 12.942, 9.854], [1.814, 3.314, 8.075], [9.531, 9.331, 13.976], [7.078, 4.102, 10.432], [5.246, 0.246, 12.185], [7.695, 5.913, 7.231], [8.631, 3.178, 0.949], [8.605, 9.406, 3.161], [4.601, 6.149, 4.859], [7.071, 0.196, 3.45], [14.382, 7.214, 8.854], [0.779, 7.907, 1.422], [2.355, 6.972, 5.593], [6.587, 12.487, 11.769], [7.044, 13.131, 7.797], [9.917, 6.226, 10.632], [3.397, 12.521, 0.999], [14.125, 11.856, 2.313], [13.794, 11.407, 6.85], [11.243, 13.681, 13.728], [11.418, 4.799, 3.692], [5.193, 1.732, 0.903], [0.467, 3.317, 4.455], [13.598, 0.997, 7.158], [11.84, 3.159, 1.754]], "Te": [[14.226, 5.465, 2.285], [12.671, 7.184, 10.797], [8.725, 4.295, 3.434], [1.638, 2.013, 2.358], [4.917, 9.163, 2.508], [9.262, 7.68, 8.396], [1.564, 10.659, 0.387], [1.098, 9.595, 8.787], [1.833, 5.619, 9.888], [4.408, 10.291, 6.433], [10.655, 0.188, 7.877], [7.403, 6.269, 11.972], [2.55, 12.456, 11.697], [11.515, 10.496, 8.065], [9.633, 3.759, 9.52], [9.615, 11.378, 1.275], [4.403, 5.17, 2.44], [11.144, 8.723, 3.918], [13.064, 11.202, 12.018], [10.664, 4.455, 14.079], [7.632, 2.108, 6.555], [14.388, 13.323, 8.793], [8.249, 7.56, 1.076], [0.97, 8.899, 4.386], [4.992, 14.002, 6.334], [1.64, 1.32, 6.033], [2.971, 0.583, 14.365], [10.323, 1.003, 1.517], [0.997, 6.895, 13.228], [4.485, 0.838, 9.706], [5.884, 11.342, 9.426], [4.037, 4.449, 12.544], [9.202, 12.332, 11.356], [2.614, 12.865, 3.519], [13.226, 6.423, 6.667], [4.25, 8.637, 11.468], [6.206, 10.527, 13.485], [11.71, 0.879, 11.581], [13.814, 13.796, 0.299], [14.279, 3.251, 13.104], [8.29, 11.64, 5.932], [13.665, 2.958, 9.135], [12.421, 2.461, 4.868], [7.316, 2.09, 12.293], [5.071, 1.91, 3.487], [12.452, 12.764, 4.782], [7.026, 14.216, 0.772], [12.039, 8.37, 14.382], [6.82, 7.474, 5.31], [4.471, 4.163, 6.61]]}}, "structure_relaxed_by_dft": {"cubic_cell_side_angstrom": 14.442, "positions_angstrom": {"Ge": [[3.398, 6.793, 13.437], [1.466, 4.49, 0.427], [5.797, 5.341, 8.576], [10.238, 13.692, 5.254], [11.946, 10.245, 2.022], [9.225, 1.43, 4.15], [5.942, 11.832, 1.354], [9.298, 9.686, 11.462], [6.082, 3.856, 14.199], [3.145, 8.368, 7.539], [1.71, 9.944, 11.927], [10.672, 6.532, 1.548], [13.725, 1.939, 1.076], [0.99, 4.968, 6.243], [2.745, 12.958, 6.744], [8.462, 0.677, 8.89], [6.241, 12.338, 4.393], [0.065, 1.06, 11.081], [3.24, 7.328, 1.482], [11.7, 9.636, 10.634], [3.559, 13.027, 9.223], [7.289, 8.529, 10.217], [9.654, 4.126, 6.943], [3.191, 10.261, 4.086], [4.03, 6.977, 9.415], [11.946, 12.919, 9.709], [1.877, 3.294, 8.041], [9.274, 9.437, 14.002], [7.099, 4.219, 10.441], [5.09, 0.252, 12.191], [7.815, 5.899, 7.222], [8.54, 3.196, 0.881], [8.533, 9.4, 3.197], [4.67, 6.142, 4.908], [7.174, 0.104, 3.412], [0.021, 7.307, 8.956], [0.754, 8.111, 1.462], [2.421, 6.951, 5.661], [6.587, 12.523, 11.766], [7.241, 13.112, 7.796], [9.908, 6.343, 10.8], [3.508, 12.528, 0.978], [14.073, 11.862, 2.498], [14.028, 11.309, 6.961], [11.469, 13.213, 13.465], [11.0, 5.018, 3.838], [5.157, 1.724, 0.895], [0.148, 3.925, 4.136], [13.805, 0.867, 7.01], [11.735, 3.201, 1.966]], "Te": [[13.929, 5.666, 2.231], [12.663, 7.191, 10.835], [8.451, 4.256, 3.39], [1.437, 2.199, 2.574], [4.935, 9.114, 2.491], [9.253, 7.724, 8.482], [1.707, 10.686, 0.261], [1.26, 9.651, 8.892], [1.827, 5.59, 9.883], [4.512, 10.303, 6.362], [10.825, 0.136, 7.746], [7.291, 6.348, 12.019], [2.685, 12.486, 11.636], [11.676, 10.408, 8.079], [9.686, 3.828, 9.718], [9.555, 11.403, 1.336], [4.266, 5.119, 2.53], [11.063, 8.747, 4.031], [13.112, 11.253, 12.163], [10.585, 4.522, 14.107], [7.773, 2.173, 6.736], [0.057, 13.288, 8.845], [8.143, 7.542, 1.06], [1.003, 8.9, 4.471], [5.247, 14.069, 6.286], [1.933, 1.158, 6.163], [2.931, 0.565, 0.001], [10.242, 1.08, 1.455], [0.802, 6.948, 13.335], [4.417, 1.015, 9.736], [5.84, 11.43, 9.357], [3.777, 4.332, 12.637], [9.226, 12.32, 11.333], [2.645, 12.788, 3.528], [13.34, 6.503, 6.742], [4.232, 8.562, 11.562], [6.344, 10.499, 13.494], [11.841, 0.708, 11.557], [13.868, 13.794, 0.465], [14.234, 3.121, 13.214], [8.467, 11.6, 5.894], [13.739, 2.808, 9.073], [12.411, 2.594, 4.843], [7.108, 2.225, 12.224], [5.094, 1.74, 3.512], [12.768, 12.783, 4.839], [7.035, 14.256, 0.662], [11.887, 8.438, 14.438], [6.889, 7.498, 5.342], [4.599, 4.079, 6.588]]}}, "run_times": ["melt and quench on a learned NEP in LAMMPS, and an anneal on PET-MAD-S 1.6, 6 runs (100 atoms): 728 to 1,445 s each on 4 vCPUs (AMD EPYC, Intel Xeon).", "r²SCAN+rVV10 relaxation in VASP, 6 runs (100 atoms): 580 to 1,070 s each on 16 vCPUs (AMD EPYC, Intel Xeon).", "r²SCAN response to a field in VASP, 2 runs (100 atoms): 2,903 to 3,787 s each on 16 vCPUs (AMD EPYC).", "r²SCAN+rVV10 force constants in VASP, 2 runs (100 atoms): 477 to 485 s each on 16 vCPUs (AMD EPYC, Intel Xeon).", "r²SCAN+rVV10 elastic constants in VASP, 6 runs (100 atoms): 904 to 1,262 s each on 16 vCPUs (AMD EPYC).", "HSE06 levels in VASP, 4 runs (100 atoms): 164 to 262 s each on 16 vCPUs (AMD EPYC, Intel Xeon).", "r²SCAN optical spectrum in VASP, 4 runs (100 atoms): 359 to 683 s each on 16 vCPUs (AMD EPYC).", "r²SCAN response to a field in VASP, with no result, 2 runs: 55 to 147 s each on 16 vCPUs (AMD EPYC, Intel Xeon)."]}